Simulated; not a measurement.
{"formula": "Pb3MgCl8", "space_group": "R-3m", "property": "refractive index and optical absorption", "method": {"name": "r²SCAN with spin–orbit coupling, by independent particles, with the shift that would give HSE06's gap without the coupling, and without excitons, local fields or phonons", "program": "dft", "known_error": "In our tests it missed 15 measured gaps of compounds of Tl, Pb or Bi by 0.4 eV on average, mostly too low, and eight refractive indices were 4% too high."}, "notes": ["Each transition is smeared by 0.1 eV, which limits how well an onset is placed.", "Local fields would lower the index and the absorption most for light polarised perpendicular to its layers. In our tests on four layered semiconductors, that index less the one within the layers was 0.2 to 0.6 too high, so a large birefringence may be half the real one, and a small one many times too small or of the wrong sign.", "In our tests on five halides of Tl or Pb, HSE06's gap with the coupling was 0.4 to 1.0 eV narrower than the measured one.", "The remaining notes are on the crystal's structure and ground state.", "Without spin–orbit coupling, the gap in r²SCAN+rVV10 of a halide of Tl or Pb is typically about 10% too narrow.", "With spin–orbit coupling a gap in r²SCAN+rVV10 is usually too narrow, so it needn't be nearer the real one than the gap without."], "structure": {"cell": {"a": 8.358, "c": 17.096}, "sites": [["Pb", "9d", 0.5, 0, 0.5], ["Mg", "3b", 0, 0, 0.5], ["Cl", "6c", 0, 0, 0.2553], ["Cl", "18h", 0.1477, 0.8523, 0.5821]], "relaxed_in": "r²SCAN+rVV10", "starting_structure": "a calculated one from the Alexandria database"}, "values": {"refractive_index_at_long_wavelengths": 2.0, "electronic_permittivity": 3.99, "refractive_index_at_589_nm": 2.07, "refractive_index_at_589_nm_by_polarisation": {"across c": 2.12, "along c": 1.98}, "birefringence_at_long_wavelengths": 0.119, "birefringence_at_589_nm": 0.134, "abbe_number": 18, "onset_of_direct_absorption_at_1_per_μm_eV": 3.85, "onset_above_band_gap_eV": 0.15, "onset_of_direct_absorption_at_10_per_μm_eV": 4.18, "direct_absorption_at_589_nm_per_μm": 0, "efficiency_of_an_ideal_solar_cell_0.5_μm_thick_by_direct_absorption_percent": 0.1}, "ground_state": {"method": "r²SCAN+rVV10", "program": "dft", "energy_above_hull_meV_per_atom": 92, "magnetic_order": "none"}, "notes_on_the_results": {"notes": ["Every transition is moved up by 0.57 eV, which without the coupling would make the least direct gap 4.30 eV, as in HSE06. The coupling narrows r²SCAN's least direct gap by 0.47 eV, to 3.26 eV, which the shift makes 3.83 eV. It narrows r²SCAN's band gap by 0.47 eV, and the same change turns the 4.18 eV in HSE06 into 3.70 eV.", "The polarisations' onsets lie close together: their spread, from where one reaches 1 per μm to where all do, is 0.03 eV.", "Up to 11 eV, the mean ε₂, smoothed by 0.1 eV, has peaks of 3.6 at 4.8 eV, 6.1 at 5.8 eV and 6.4 at 6.9 eV.", "Without the coupling, by the same functional and shift, absorption would reach 1 per μm at 4.43 eV, which is 0.25 eV above its band gap of 4.18 eV; the spread between polarisations would be 0.49 eV; the index at 589 nm would be 2.02; the Abbe number would be 23.4; a film's efficiency would be 0.0%."]}, "run_times": {"this_property": ["r²SCAN single point, 2 runs (12 atoms): 7 s (3×3×3 k-mesh) and 15 s (5×5×5 k-mesh) on 4 vCPUs (Intel Xeon).", "r²SCAN single point with band energies, 2 runs (12 atoms, 3×3×3 k-mesh): 26 s (bands at 43 k-points) and 26 s (bands at 33 k-points) on 4 vCPUs (Intel Xeon).", "HSE06 single point with band energies (12 atoms, 3×3×3 k-mesh, bands at 4 k-points): 26 s on 16 vCPUs (Intel Xeon).", "r²SCAN+SOC single point with band energies (12 atoms, 3×3×3 k-mesh, with a search for the band edges over many further k-points): 11 s on 16 vCPUs (Intel Xeon).", "r²SCAN+SOC single point with independent-particle optics (12 atoms, 50 k-points, 3,200-point k-mesh for the optics, 232 bands): 19 min on 16 vCPUs (Intel Xeon).", "r²SCAN single point with independent-particle optics (12 atoms, 50 k-points, 3,200-point k-mesh for the optics, 116 bands): 70 s on 16 vCPUs (Intel Xeon).", "r²SCAN single point with independent-particle optics (12 atoms, 4×4×4 k-mesh, 116 bands, k·p interpolation between the k-points): 76 s on 4 vCPUs (Intel Xeon).", "Together these used 5.7 vCPU-hours."]}}